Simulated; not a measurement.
{"formula": "Ba3Ca3Cr2N8", "space_group": "P2_12_12_1", "property": "band gap", "method": {"name": "HSE06, without phonons or spin–orbit coupling, but for the values that name the coupling", "program": "dft", "known_error": "In our tests on eight compounds of Cr, Fe, Co or Ni without moments, HSE06's gap was always wider than the measured one, by 0.5 to 2.3 eV, about as much as it lay above plain r²SCAN's."}, "structure": {"cell": {"a": 9.392, "b": 10.01, "c": 11.464}, "sites": [["Ba", "4a", 0.0678, 0.0057, 0.3664], ["Ba", "4a", 0.0711, 0.5142, 0.6288], ["Ba", "4a", 0.1211, 0.7221, 0.8952], ["Ca", "4a", 0.1436, 0.2101, 0.1153], ["Ca", "4a", 0.2099, 0.6257, 0.3561], ["Ca", "4a", 0.2194, 0.1292, 0.6484], ["Cr", "4a", 0.036, 0.8447, 0.6275], ["Cr", "4a", 0.0433, 0.3453, 0.3598], ["N", "4a", 0.0541, 0.9791, 0.0852], ["N", "4a", 0.0693, 0.4643, 0.9357], ["N", "4a", 0.0712, 0.7414, 0.2165], ["N", "4a", 0.0761, 0.2418, 0.7912], ["N", "4a", 0.1229, 0.2565, 0.4729], ["N", "4a", 0.125, 0.7537, 0.5208], ["N", "4a", 0.165, 0.9121, 0.7209], ["N", "4a", 0.1726, 0.4018, 0.2629]], "relaxed_in": "r²SCAN", "starting_structure": "a guess, made by putting other elements into another crystal's structure, and relaxing or resizing it with learned potentials"}, "values": {"band_gap_eV": 2.64, "gap_type": "direct", "valence_top_at": "Γ", "conduction_bottom_at": "Γ", "least_direct_gap_eV": 2.64, "band_gap_with_spin_orbit_eV": 2.64}, "ground_state": {"method": "r²SCAN", "program": "dft", "energy_above_hull_meV_per_atom": 0, "band_gap_eV": 1.92, "magnetic_order": "none"}, "notes_on_the_results": {"notes": ["Spin–orbit coupling doesn't change the gap in r²SCAN on this structure, and so is taken not to change HSE06's."]}, "run_times": {"this_property": ["HSE06 single point with band energies (64 atoms, 4 k-points, bands at 4 k-points): 60 s on 32 vCPUs (Intel Xeon).", "r²SCAN+SOC single point with band energies (64 atoms, 8 k-points, with a search for the band edges over many further k-points): 13 min on 16 vCPUs (AMD EPYC).", "Together these used 3.9 vCPU-hours.", "Of these, the runs added for a study of the band edges with spin–orbit coupling (methods run: r²SCAN+SOC) used 3.4 vCPU-hours.", "A calculation may also rest on runs that weren't added for it."]}}